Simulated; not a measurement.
{"formula": "WAl12", "space_group": "Im-3", "property": "electric field gradients and quadrupole couplings", "method": {"name": "r²SCAN", "program": "dft", "known_error": "In our tests on 74 crystals, 83 quadrupole couplings of various elements lay typically 10% from the measured ones, and within 25% four times in five, though small ones can be far off."}, "notes": ["The gradients are for atoms at rest. Vzz is the tensor's principal value of largest size. A coupling is the size of eQVzz/h, for the isotope's tabulated quadrupole moment Q (Stone, IAEA, INDC(NDS)-0833, 2021).", "Spin–orbit coupling is left out, which can move the gradients at and beside W. In our tests it moved some heavy elements' by next to nothing, and Bi's in Bi₂Se₃ by over half."], "structure": {"cell": {"a": 7.539}, "sites": [["W", "2a", 0, 0, 0], ["Al", "24g", 0, 0.1869, 0.3075]], "relaxed_in": "r²SCAN", "starting_structure": "a calculated one from the Materials Project"}, "values": {"sites": {"W": {"Vzz_1e21_V_per_m2": 0.0}, "Al": {"Vzz_1e21_V_per_m2": -2.11, "asymmetry": 0.47, "Vzz_axis": "along ⟨110⟩ (towards a neighbouring W)", "isotope": "27Al", "quadrupole_coupling_size_MHz": 7.47, "highest_NQR_line_MHz": 2.15}}}, "ground_state": {"method": "r²SCAN", "program": "dft", "energy_above_hull_meV_per_atom": 17, "magnetic_order": "none"}, "notes_on_the_results": {"notes": ["By Löwdin's projections, Al's p orbital along the axis of Vzz holds 0.76 electrons, and the two across it 0.66 each on average. These counts move charge from anions to cations, so they compare only between sites with like neighbours, and to about 0.03 electron. So small an imbalance says little about the gradient."]}, "run_times": {"this_property": ["r²SCAN single point with electric field gradients, 2 runs (13 atoms): 4 s (8×8×8 k-mesh) and 6 s (864 k-points) on 4 vCPUs (AMD EPYC).", "r²SCAN single point (13 atoms, 8×8×8 k-mesh): 5 s on 4 vCPUs (AMD EPYC).", "Together these used 60 vCPU-seconds."]}}